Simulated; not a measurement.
{"formula": "Y2NiPt3Ga2", "space_group": "P3m1", "property": "optical response and colour of a metal", "method": {"name": "r²SCAN", "program": "dft", "known_error": "In our tests on 21 metals, its reflectance near 633 nm missed the measured one by 4 percentage points in the median, but by 19 to 28 in copper, TiN and AuAl₂, and in an earlier test by 38 in VN."}, "notes": ["The spectrum is that of independent particles, without local fields or spin–orbit coupling. The free electrons' damping isn't calculated, but taken as 0.1 eV. The transitions between bands are smeared by 0.1 eV, and their lifetimes, which would smooth peaks and dips, are left out.", "A reflectance is a flat surface's at normal incidence, and the colour is that of its mirror reflection in daylight. They and ε are means over polarisations. The film is free-standing and has that mean ε, and the sunlight is AM1.5G. The sphere is far smaller than the wavelength, and a value for a range is a mean over photon energy.", "The lowest plasmon is taken as the first energy at which ε₁ rises through zero with an ε₂ under 2, or under 5 if that zero is sharp. The strongest peak of energy loss can lie far higher. Over 8 eV ε₁ often grazes zero, so the plasmon can be many eV wide, and another zero could have counted. Its energy hasn't been tested against measurement."], "structure": {"cell": {"a": 4.295, "c": 9.076}, "sites": [["Y", "1a", 0, 0, 0], ["Y", "1b", "1/3", "2/3", 0.4924], ["Ni", "1a", 0, 0, 0.3173], ["Pt", "1a", 0, 0, 0.6554], ["Pt", "1b", "1/3", "2/3", 0.1763], ["Pt", "1b", "1/3", "2/3", 0.8282], ["Ga", "1c", "2/3", "1/3", 0.2515], ["Ga", "1c", "2/3", "1/3", 0.7448]], "relaxed_in": "r²SCAN", "starting_structure": "a calculated one from the Open Quantum Materials Database"}, "values": {"unscreened_plasma_energy_of_free_electrons_eV": 4.71, "least_unscreened_plasma_energy_over_polarisations_eV": 3.59, "polarisation_of_plasmon_and_onset": "across c", "lowest_plasmon_eV": 13.67, "interband_onset_eV": null, "reflectance_percent": {"450 nm": 46, "550 nm": 55, "633 nm": 58, "650 nm": 59}, "permittivity_at_633_nm": {"ε1": -5.1, "ε2": 14}, "interband_ε2": {"0.5 eV": 89, "0.75 eV": 48, "1 eV": 31, "1.25 eV": 22, "1.5 eV": 17, "2 eV": 13, "3 eV": 8.7, "5 eV": 8.3}, "plasmonic_quality_−ε1/ε2_at_633_nm": 0.37, "colour_CIELAB": {"L*": 79, "a*": 0, "b*": 9, "C*": 9}, "sunlight_absorbed_by_an_opaque_piece_percent": 38, "daylight_through_a_10_nm_film_percent": 33, "width_of_hyperbolic_range_eV": 0.0, "absorption_of_a_small_sphere_in_water_um2_per_um3": {"400 to 700 nm": 23, "700 to 1350 nm": 5.6}, "mean_interband_ε2_from_800_to_2500_nm": 36}, "ground_state": {"method": "r²SCAN", "program": "dft", "energy_above_hull_meV_per_atom": 51, "magnetic_order": "none"}, "notes_on_the_results": {"notes": ["The free electrons' plasma energy is 4.71 eV (5.2 across c and 3.6 along c). The plasmon is given for light polarised across c, where the crystal conducts best. That polarisation's ε₁ first rises through zero at 3.19 eV, but with an ε₂ of 7.5 that is too damped to count as a plasmon. The lowest zero that is sharp, or has little loss, is the plasmon at 13.67 eV.", "For light polarised across c, the ε₂ of the transitions between bands is already over 1 at 0.3 eV, the lowest energy that is looked at, so no onset is given. A clear window, in which it stays under 1 just above the plasmon, is looked for only where the plasmon lies under 5 eV.", "At 633 nm, by axis, ε is −8.6 + 13i across c and 2.0 + 16i along c. Depending on the polarisation, it reflects 63% across c and 48% along c, a contrast of 15 points.", "The absorption of a small sphere of it in water has no strong, clear peak between 0.5 and 5 eV, but rises to 54 μm² per μm³ by 5 eV. The sphere's plasmon needs ε₁ near −3.5 and a small ε₂.", "From 6.07 eV to 7.79 eV, ε₁ is negative for one polarisation and positive for another, and that is the widest of several such stretches. But to count as hyperbolic it has to be larger in size than ε₂ in both, and no such range is 0.05 eV wide. Within that stretch it comes nearest at 6.52 eV, where ε is −0.84 + 5.9i across c and 0.62 + 5.4i along c."]}, "run_times": {"this_property": ["r²SCAN single point with independent-particle optics (8 atoms, 500 k-points, 135 bands, k·p interpolation between the k-points): 1.8 min on 4 vCPUs (AMD EPYC)."]}}